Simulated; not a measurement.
{"material": "amorphous SiO₂/largely crystalline HfO₂ with an oxide layer of Po, at 10.9×10¹⁴ cations/cm²", "family": "thinner and thicker dipole layers between amorphous silica and largely crystalline hafnia", "design": {"dopant": "Po", "codopant": null, "share": 50, "cations": 12}, "added_cations_1e14_per_cm2": {"Po": 10.88}, "method": "Learned potentials made this structure. NEP89 quenched the two films, and PET-MAD relaxed them, and then, with every mass set to 25 u, melted the middle of the stack at 5000 K, held it at 3200 K for 4.5 ps, cooled it to 1400 K in 9 ps and then to 100 K, and relaxed it. r²SCAN at 500 eV (PAW, Γ point, dipole correction) then relaxed it for up to 12 steps, towards 0.12 eV/Å. Atoms tagged 0 stayed where the potentials put them, and those tagged 2 moved as one body. The undoped stacks' and crystalline oxides' values were calculated beforehand in the DFT code, with the same PAW files. A threshold shift is the vacuum step of a blank, which is the same stack with a layer of HfO₂, less this stack's. The blank's layer has as many cations as this one. What HSE06 adds to the blank is taken from a blank with eight. No cell was tested for whether bonds still join the silica to the hafnia.", "check_against_measurements": "At this dose the method failed its check. With La, Al and Y, mean shifts from the blank were 0.37 V off, where predicting no shift gives 0.29, though the three came out in the measured order. From the stack with no layer, which wasn't the check's zero, they were 0.20 V off. The measured values were interpolated or scaled from other doses, and the other elements and quantities are unchecked at this one. No measured shift was compared for Po.", "limits": "There is no silicon channel, gate metal or fixed charge, and the layer was put at the interface by hand. The potentials have no explicit long-range electrostatics. PET-MAD's energies favour large dipoles more than r²SCAN's do, so it probably exaggerates differences between layers. The slab's free faces can set its gap. The melt's height is fixed by an assumed volume for each oxide, which the added thickness mostly repeats.", "note": "This is one small glass. Its step scatters from glass to glass by 0.6 to 1.2 V, depending on the layer, so only the mean of many is a prediction. A state's shares are as the DFT code divides it among the atoms, and another division would give other shares.", "zero_of_the_shifts": "The blank only adds HfO₂ to HfO₂, which should shift nothing, yet its vacuum step lies 0.41 ± 0.05 V from that of the stack with no layer, for an unknown cause. So the zero of these shifts is unsure by about that much, and those from the blank were mostly more negative than the measured ones.", "threshold_shift_of_all_cells_V": {"mean": -0.994, "standard_error": 0.062, "cells": 125, "mean_from_the_stack_with_no_layer": -0.578}, "r2SCAN": {"vacuum_step_hafnia_less_silica_eV": -0.497, "slab_gap_eV": 1.936, "highest_filled_state_shares": {"O": 0.44, "Si": 0.0, "Hf": 0.01, "Po": 0.55}, "lowest_empty_state_shares": {"O": 0.45, "Si": 0.01, "Hf": 0.03, "Po": 0.52}, "threshold_shift_V": -1.159, "largest_force_left_eV_per_angstrom": 0.839, "dopants": {"Po": {"effective_coordination_number": 3.76, "oxygen_bond_angstrom": 2.115, "share_of_its_oxygens_on_Si": 0.29, "share_of_its_oxygens_on_Hf": 0.41}}, "Si_O_Si_bridges": 42, "oxygens_on_one_Si": 12, "O_O_bonds": 1}, "structure_from_the_learned_potentials": {"cell_angstrom": [10.5, 10.5, 31.0], "elements": "O Si O O Si O O O O O O O Si Si O O Si Si O O Si O O O O O O Si Si O Si Si O Si Si Si O Si O O O Si Si O O O O O Si Si O O Si Si O O O O O O Si O O O O Si O O O O Si O O O O Hf O O Hf O O O O O O O Hf O O O O O O Hf O O O O Hf O O O Hf Hf O O Hf Hf O O O O O O O O Hf O Hf O Hf Hf O Hf O Hf O Hf O Hf Hf O Hf O O Hf O Hf Hf O O Hf O Hf Po O Po Po O O Po Po O Po O O O O O O Po O Po Po O O O O O O O Po O Po O O O Po O O", "tags": "111010100010011100000100100111111011000101011111000100100001010010110010122222112211112221212122112212111122211111121222122221212111212122211211111111111111111111111111111111111111", "positions_angstrom": [[5.778, 2.017, 11.895], [3.514, 4.629, 9.476], [1.066, 10.216, 11.066], [10.174, 3.996, 5.117], [7.051, 1.0, 11.555], [6.128, 1.006, 5.595], [3.294, 1.118, 11.455], [4.032, 7.667, 8.218], [0.287, 7.834, 7.433], [8.171, 8.088, 7.782], [6.558, 9.957, 11.679], [9.475, 1.37, 5.508], [5.433, 10.312, 6.489], [1.702, 1.026, 11.778], [9.87, 8.609, 9.777], [0.374, 7.9, 12.164], [9.619, 8.668, 8.183], [2.504, 10.096, 6.751], [2.319, 4.42, 5.495], [2.261, 8.677, 5.949], [0.765, 8.012, 5.888], [6.73, 7.109, 9.756], [1.303, 0.606, 6.378], [10.314, 9.224, 5.278], [5.12, 4.076, 15.051], [5.412, 8.695, 6.172], [7.575, 3.194, 5.419], [7.52, 5.91, 15.289], [6.626, 8.611, 12.602], [4.168, 3.474, 10.39], [5.252, 7.261, 10.436], [0.664, 8.682, 10.776], [10.069, 4.069, 9.721], [4.936, 7.294, 6.914], [4.504, 1.975, 10.852], [0.798, 3.913, 10.756], [6.409, 2.52, 7.721], [6.594, 1.3, 8.782], [6.242, 6.45, 7.361], [1.448, 0.933, 13.372], [8.523, 5.543, 8.341], [5.065, 9.875, 14.944], [10.264, 0.127, 6.162], [7.651, 1.249, 10.013], [7.083, 5.513, 13.776], [6.006, 8.911, 14.054], [8.823, 6.907, 15.024], [5.69, 7.361, 12.014], [9.132, 2.937, 5.825], [0.816, 5.0, 5.749], [6.099, 10.469, 7.972], [1.994, 4.714, 9.999], [6.217, 2.586, 6.096], [9.75, 4.507, 8.215], [1.067, 2.35, 11.072], [9.269, 3.171, 7.43], [0.504, 5.069, 7.347], [4.152, 6.164, 6.038], [0.719, 6.55, 5.185], [4.387, 8.66, 10.321], [3.755, 4.588, 6.268], [8.179, 8.211, 12.623], [2.544, 9.824, 8.343], [3.454, 4.271, 7.832], [4.029, 6.366, 14.408], [7.463, 6.754, 8.354], [5.146, 1.297, 9.578], [8.099, 1.423, 12.705], [3.888, 0.28, 6.348], [4.923, 3.544, 5.77], [3.172, 8.608, 9.228], [9.679, 10.195, 7.625], [1.589, 0.727, 21.943], [2.969, 2.442, 23.863], [0.244, 2.434, 24.058], [4.374, 7.683, 24.353], [3.002, 0.685, 25.814], [8.253, 0.686, 25.814], [2.708, 5.924, 21.741], [6.963, 2.642, 19.894], [0.237, 5.93, 24.062], [8.247, 4.185, 25.829], [4.145, 4.16, 22.2], [2.538, 7.196, 16.57], [2.27, 4.385, 16.009], [1.642, 4.112, 21.889], [9.62, 4.181, 24.353], [2.997, 4.182, 25.824], [0.563, 0.679, 25.873], [0.62, 8.028, 18.264], [2.961, 5.928, 23.866], [8.216, 0.2, 15.099], [8.211, 5.928, 23.868], [0.186, 7.645, 20.44], [8.22, 2.444, 23.868], [0.244, 9.429, 24.054], [6.655, 5.918, 20.179], [4.11, 7.675, 22.215], [1.711, 2.433, 25.446], [8.25, 7.681, 25.819], [6.858, 4.134, 21.952], [5.809, 7.688, 25.883], [1.677, 10.351, 15.081], [0.201, 4.259, 20.471], [9.386, 7.655, 22.145], [9.4, 5.95, 20.19], [4.373, 4.185, 24.353], [6.962, 2.436, 25.45], [5.49, 9.433, 24.061], [4.077, 0.677, 22.255], [8.56, 2.184, 16.72], [6.381, 6.645, 16.176], [0.7, 6.007, 14.277], [5.564, 4.228, 18.199], [0.494, 8.773, 15.404], [0.559, 7.682, 25.878], [5.374, 7.572, 20.568], [5.813, 0.685, 25.876], [9.625, 7.679, 24.35], [5.806, 4.185, 25.882], [8.028, 9.334, 21.691], [4.379, 0.686, 24.349], [2.998, 7.681, 25.82], [6.957, 5.934, 25.453], [5.494, 2.437, 24.06], [8.075, 2.476, 21.764], [5.487, 5.936, 24.067], [2.863, 9.521, 21.763], [2.968, 9.432, 23.865], [8.013, 5.928, 21.721], [0.127, 0.688, 20.588], [1.391, 5.946, 20.142], [1.71, 9.429, 25.445], [9.299, 0.659, 22.224], [8.22, 9.432, 23.866], [2.929, 2.376, 21.709], [0.556, 4.18, 25.879], [9.63, 0.681, 24.348], [6.96, 9.433, 25.447], [4.143, 9.319, 20.191], [2.362, 10.438, 17.105], [1.706, 5.929, 25.45], [6.853, 7.673, 22.024], [5.402, 4.236, 20.508], [9.24, 0.227, 16.954], [8.085, 4.6, 16.07], [7.893, 3.708, 17.967], [5.905, 0.773, 19.631], [9.391, 4.251, 22.179], [6.762, 9.04, 19.909], [4.961, 4.998, 13.239], [9.452, 6.61, 12.93], [1.608, 7.757, 21.87], [1.373, 2.412, 17.812], [5.518, 0.941, 14.735], [5.232, 9.399, 16.507], [9.538, 2.469, 20.419], [1.909, 7.964, 10.001], [9.502, 9.438, 20.293], [1.582, 2.42, 19.974], [1.337, 4.003, 14.079], [4.117, 5.868, 20.299], [4.067, 5.51, 16.311], [6.66, 8.379, 17.564], [4.355, 2.46, 20.228], [1.562, 9.561, 20.026], [0.365, 4.602, 12.16], [7.321, 0.167, 17.998], [3.505, 9.807, 14.586], [4.373, 5.924, 10.064], [0.023, 1.005, 18.508], [7.303, 1.921, 14.611], [0.067, 3.918, 18.274], [2.663, 8.832, 18.305], [5.986, 2.939, 17.55], [6.912, 0.657, 21.444], [3.02, 4.013, 13.037], [0.508, 6.952, 16.346], [0.474, 1.321, 15.96], [5.094, 7.523, 18.423]]}, "structure_after_r2SCAN": {"cell_angstrom": [10.5, 10.5, 31.0], "elements": "O Si O O Si O O O O O O O Si Si O O Si Si O O Si O O O O O O Si Si O Si Si O Si Si Si O Si O O O Si Si O O O O O Si Si O O Si Si O O O O O O Si O O O O Si O O O O Si O O O O Hf O O Hf O O O O O O O Hf O O O O O O Hf O O O O Hf O O O Hf Hf O O Hf Hf O O O O O O O O Hf O Hf O Hf Hf O Hf O Hf O Hf O Hf Hf O Hf O O Hf O Hf Hf O O Hf O Hf Po O Po Po O O Po Po O Po O O O O O O Po O Po Po O O O O O O O Po O Po O O O Po O O", "tags": "111010100010011100000100100111111011000101011111000100100001010010110010122222112211112221212122112212111122211111121222122221212111212122211211111111111111111111111111111111111111", "positions_angstrom": [[5.883, 2.083, 11.874], [3.551, 4.662, 9.484], [1.185, 10.258, 10.998], [10.174, 3.996, 5.117], [7.148, 1.061, 11.547], [6.128, 1.006, 5.595], [3.386, 1.188, 11.486], [4.032, 7.667, 8.218], [0.287, 7.834, 7.433], [8.171, 8.088, 7.782], [6.66, 10.025, 11.689], [9.475, 1.37, 5.508], [5.433, 10.312, 6.489], [1.782, 1.073, 11.736], [9.918, 8.638, 9.772], [0.481, 7.997, 12.167], [9.619, 8.668, 8.183], [2.504, 10.096, 6.751], [2.319, 4.42, 5.495], [2.261, 8.677, 5.949], [0.765, 8.012, 5.888], [6.739, 7.109, 9.759], [1.303, 0.606, 6.378], [10.314, 9.224, 5.278], [5.364, 4.079, 15.121], [5.412, 8.695, 6.172], [7.575, 3.194, 5.419], [7.866, 6.067, 15.339], [6.79, 8.652, 12.576], [4.252, 3.51, 10.359], [5.28, 7.299, 10.475], [0.724, 8.733, 10.759], [10.108, 4.11, 9.722], [4.936, 7.294, 6.914], [4.59, 2.026, 10.861], [0.842, 3.925, 10.762], [6.409, 2.52, 7.721], [6.594, 1.3, 8.782], [6.242, 6.45, 7.361], [1.549, 1.006, 13.321], [8.523, 5.543, 8.341], [5.447, 10.022, 14.977], [10.264, 0.127, 6.162], [7.686, 1.286, 9.974], [7.425, 5.472, 13.901], [6.324, 8.993, 14.085], [9.02, 7.196, 14.895], [5.734, 7.467, 12.038], [9.132, 2.937, 5.825], [0.816, 5.0, 5.749], [6.099, 10.469, 7.972], [2.038, 4.738, 10.013], [6.217, 2.586, 6.096], [9.75, 4.507, 8.215], [1.15, 2.354, 10.966], [9.269, 3.171, 7.43], [0.504, 5.069, 7.347], [4.152, 6.164, 6.038], [0.719, 6.55, 5.185], [4.416, 8.698, 10.303], [3.755, 4.588, 6.268], [8.28, 8.131, 12.44], [2.544, 9.824, 8.343], [3.454, 4.271, 7.832], [4.418, 6.474, 14.462], [7.463, 6.754, 8.354], [5.164, 1.289, 9.587], [8.261, 1.503, 12.633], [3.888, 0.28, 6.348], [4.923, 3.544, 5.77], [3.192, 8.615, 9.226], [9.679, 10.195, 7.625], [2.083, 0.887, 22.026], [3.481, 2.585, 23.868], [0.755, 2.577, 24.062], [4.885, 7.827, 24.358], [3.513, 0.828, 25.819], [8.765, 0.829, 25.819], [3.236, 6.062, 21.754], [7.414, 2.807, 19.945], [0.749, 6.074, 24.067], [8.759, 4.328, 25.834], [4.655, 4.282, 22.172], [3.097, 7.478, 16.636], [2.65, 4.597, 16.04], [2.133, 4.289, 21.958], [10.132, 4.324, 24.358], [3.509, 4.326, 25.828], [1.074, 0.822, 25.878], [1.162, 8.225, 18.361], [3.472, 6.071, 23.871], [8.748, 0.328, 15.066], [8.722, 6.072, 23.872], [0.748, 7.817, 20.478], [8.732, 2.588, 23.872], [0.756, 9.572, 24.059], [7.181, 6.058, 20.186], [4.623, 7.835, 22.197], [2.223, 2.576, 25.45], [8.762, 7.825, 25.823], [7.37, 4.3, 21.987], [6.32, 7.832, 25.888], [2.089, 10.672, 15.098], [0.731, 4.383, 20.508], [9.905, 7.822, 22.138], [9.929, 6.088, 20.205], [4.885, 4.328, 24.358], [7.474, 2.58, 25.455], [6.002, 9.576, 24.066], [4.59, 0.851, 22.262], [9.054, 2.35, 16.742], [6.708, 6.755, 16.227], [0.83, 6.136, 14.229], [5.944, 4.381, 18.258], [0.81, 9.211, 15.482], [1.07, 7.825, 25.883], [5.911, 7.716, 20.58], [6.325, 0.828, 25.88], [10.137, 7.823, 24.355], [6.318, 4.328, 25.887], [8.559, 9.475, 21.668], [4.891, 0.83, 24.354], [3.51, 7.825, 25.825], [7.469, 6.077, 25.458], [6.006, 2.58, 24.065], [8.569, 2.615, 21.75], [5.998, 6.08, 24.072], [3.374, 9.681, 21.786], [3.479, 9.575, 23.87], [8.538, 6.073, 21.734], [0.691, 0.83, 20.576], [1.921, 6.078, 20.157], [2.222, 9.572, 25.45], [9.804, 0.805, 22.197], [8.731, 9.575, 23.871], [3.384, 2.533, 21.756], [1.068, 4.324, 25.884], [10.142, 0.824, 24.353], [7.472, 9.577, 25.452], [4.803, 9.633, 20.283], [2.811, 10.533, 17.093], [2.218, 6.072, 25.454], [7.371, 7.819, 22.05], [5.951, 4.379, 20.495], [9.636, 0.255, 17.026], [8.714, 5.0, 16.242], [8.527, 3.829, 17.99], [6.199, 0.922, 19.822], [9.902, 4.369, 22.175], [7.353, 9.086, 19.862], [5.218, 5.004, 13.38], [9.681, 6.627, 12.915], [2.136, 7.873, 21.924], [1.928, 2.6, 17.787], [6.025, 1.055, 14.774], [5.603, 9.564, 16.541], [10.001, 2.611, 20.371], [1.939, 7.953, 9.989], [10.015, 9.6, 20.258], [2.059, 2.581, 20.082], [1.592, 4.225, 14.197], [4.642, 6.015, 20.301], [4.357, 5.736, 16.403], [7.085, 8.542, 17.599], [4.836, 2.517, 20.229], [2.09, 9.7, 20.146], [0.443, 4.542, 12.19], [7.811, 0.224, 17.884], [3.903, 10.123, 14.561], [4.392, 5.967, 10.088], [0.607, 1.131, 18.461], [7.796, 1.959, 14.609], [0.567, 4.029, 18.275], [3.191, 8.892, 18.184], [6.555, 3.269, 17.532], [7.36, 0.768, 21.511], [3.227, 4.265, 13.06], [0.221, 7.579, 16.548], [1.362, 1.922, 15.88], [5.495, 7.726, 18.479]]}, "run_times": ["melt and quench of 2 cells with the learned potential PET-MAD, 64 runs (180 atoms): 2,282 to 5,614 s each on 4 vCPUs (AMD EPYC, Intel Xeon).", "r²SCAN relaxation, 125 runs (180 atoms): 620 to 2,383 s each on 16 vCPUs (AMD EPYC, Intel Xeon).", "HSE06 single point, 4 runs (180 atoms): 995 to 1,113 s each on 16 vCPUs (AMD EPYC)."]}